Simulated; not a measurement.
{"formula": "Sr6Ca3Ir", "space_group": "Cmcm", "property": "plasma frequency and Fermi velocity", "method": {"name": "r²SCAN", "program": "The DFT code and BoltzTraP2 26.3.1", "known_error": "In our tests on 28 metals, its plasma frequencies missed the measured ones by 13% in the median and were mostly too high, most of all in the magnets Fe and FeSn, at 1.7 and 2.6 times the measured."}, "notes": ["BoltzTraP2 interpolated the bands from 5189 irreducible k-points. The sums over the Fermi surface are at 300 K, without spin–orbit coupling. The plasma frequency is Drude's, unscreened. All electrons are taken to have one mean free path λ, which isn't calculated. Correlations that make electrons heavier are left out."], "structure": {"cell": {"a": 17.895, "b": 17.588, "c": 5.937}, "sites": [["Sr", "4c", 0, 0.0864, 0.25], ["Sr", "4c", 0, 0.7539, 0.25], ["Sr", "8g", 0.162, 0.2486, 0.25], ["Sr", "8g", 0.1644, 0.5816, 0.25], ["Ca", "4c", 0, 0.4096, 0.25], ["Ca", "8g", 0.1706, 0.922, 0.25], ["Ir", "4c", 0, 0.2535, 0.25]], "relaxed_in": "r²SCAN", "starting_structure": "a calculated one from the Alexandria database"}, "values": {"plasma_frequency_eV": 2.19, "rms_fermi_velocity_1e5_m_per_s": 3.25, "resistivity_times_mean_free_path_1e-16_ohm_m2": 36.1, "lowest_plasma_frequency_eV": 2.05, "highest_plasma_frequency_eV": 2.35, "resistivity_times_mean_free_path_along_best_axis_1e-16_ohm_m2": 32.8, "resistivity_times_mean_free_path_along_worst_axis_1e-16_ohm_m2": 39.2}, "ground_state": {"method": "r²SCAN", "program": "dft", "energy_above_hull_meV_per_atom": 49, "magnetic_order": "none"}, "notes_on_the_results": {"notes": ["The plasma frequency is 2.35 eV along c, 2.17 along a and 2.05 along b, with a root mean square of 2.19. On their own k-mesh, these sums have 0.82 states per eV and atom at the Fermi level.", "The resistivity times λ is 32.8 × 10⁻¹⁶ Ω m² along c, 36.9 along a and 39.2 along b, with a harmonic mean of 36.1."]}, "run_times": {"this_property": ["r²SCAN single point with band energies, 18 runs (20 atoms, 64 k-points): from 34 s (bands at 52 k-points) to 5.3 min (bands at 1,038 k-points) on 16 vCPUs, summing to 41 min.", "BoltzTraP2, band interpolation and Boltzmann transport, 6 runs (20 atoms, 15 bands): from 3 s (21 irreducible k-points) to 20 s (1,920 irreducible k-points) on 4 vCPUs (AMD EPYC), summing to 38 s.", "BoltzTraP2, band interpolation and Boltzmann transport (20 atoms, 15 bands, 5,189 irreducible k-points): 2.0 min on 32 vCPUs (AMD EPYC).", "Together these used 12 vCPU-hours."]}}